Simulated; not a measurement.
{"formula": "Sr4Ce3PaN8", "space_group": "R-3m", "property": "orbital make-up of the electronic states", "method": {"name": "r²SCAN, with Löwdin's projections of the states", "program": "our DFT code", "known_error": "In our tests on 61 crystals, our DFT code and VASP agreed within 0.05 eV on a centre and 1 point on a share nine times in ten, but another choice of orbitals often changes a share by 10 to 60% of itself, and typically moves a centre by 0.1 eV, or by 0.3 for an early metal's d and 0.7 for a metal's p."}, "notes": ["Our DFT code projects the states on free atoms' orbitals, made orthogonal by Löwdin's method, and our own script averages over energy, so counts and shares are approximate.", "A shell's centre is the mean energy of the middle 80% of its filled states, over all its element's atoms, and its marks are the means around their 10% and 90% points. Its count includes its share of the bonds, so a formally empty shell has one too.", "What a shell has below the lowest energy that is counted, as in the 2s bands of N, O and F, is left out, so its count can be short.", "Energies are from the Fermi level, and states are counted down to −12 eV. A shell may have gaps between its marks, so its centre is a mean and needn't be a level. Weight in a distant band can pull a mark far out, and the centre too.", "In reality the 5f states of Pa are much changed by spin–orbit coupling and by correlation, which are left out, so their figures are only a rough guide.", "Densities of states are of both spins, and are converged to about 5%, except beside narrow peaks and in dips. Those at the Fermi level are averaged over about 0.1 eV, so beside a steep edge they take in its tail.", "The rest of the states lies in shells that aren't named, such as most elements' outer s, or in no orbital, as between the atoms. Most metals' empty p shells aren't projected on, so their neighbours' counts and shares take in part of that weight.", "The empty d shell of Sr is projected on for the shares, and not for the counts.", "The d shells of Sr, Ce and Pa are wide enough to take in part of the neighbours' states, so their weight in the filled states and at the Fermi level can be too high.", "These states are calculated without spin–orbit coupling, which would split Ce 4f.", "The remaining notes are on the crystal's structure and ground state.", "Few compounds of Pa have been made, so a missing competing phase is likelier than usual.", "r²SCAN leaves the 4f electron of trivalent Ce at the Fermi level, which can make an insulator a metal. A partly filled 4f shell has several states in r²SCAN, and a calculation can end in one that is up to 0.1 eV per atom above the lowest.", "r²SCAN can give a metal moments that are too large, or that the real one lacks, and can choose the wrong order."], "caution": "The crystal's structure or ground state is in some doubt; see the notes after the results.", "structure": {"cell": {"a": 7.281, "c": 17.975}, "sites": [["Sr", "3a", 0, 0, 0], ["Sr", "9e", 0.5, 0, 0], ["Ce", "9d", 0.5, 0, 0.5], ["Pa", "3b", 0, 0, 0.5], ["N", "6c", 0, 0, 0.2355], ["N", "18h", 0.1592, 0.8408, 0.5687]], "relaxed_in": "r²SCAN", "starting_structure": "a calculated one from the Alexandria database"}, "values": {"filled_shells": {"Ce 5d": {"electrons_per_atom": 1.6, "centre_eV": -3.01, "lower_mark_eV": -4.0, "upper_mark_eV": -2.0}, "Ce 4f": {"electrons_per_atom": 1.0, "centre_eV": -1.53, "lower_mark_eV": -2.9, "upper_mark_eV": 0.0}, "Pa 6d": {"electrons_per_atom": 1.9, "centre_eV": -3.38, "lower_mark_eV": -4.1, "upper_mark_eV": -2.3}, "Pa 5f": {"electrons_per_atom": 1.4, "centre_eV": -2.39, "lower_mark_eV": -3.3, "upper_mark_eV": -1.9}, "N 2p": {"electrons_per_atom": 4.2, "centre_eV": -2.66, "lower_mark_eV": -3.8, "upper_mark_eV": -1.8}}, "states_at_the_fermi_level_per_eV_per_atom": 0.56, "mean_states_per_eV_per_atom_in_ranges_from_the_fermi_level": {"−1.5 to 0 eV": 0.051, "−0.3 to 0 eV": 0.21, "0 to 0.3 eV": 0.49, "0 to 1.5 eV": 1.85}, "shares_at_the_fermi_level_percent": {"Ce 4f": 85, "Sr 4d": 8, "Ce 5d": 4, "Pa 5f": 1, "N 2p": 1, "Pa 6d": 1, "the rest": 1}, "states_at_the_fermi_level_per_eV_per_atom_of_its_element": {"Sr 4d": 0.17, "Ce 5d": 0.11, "Ce 4f": 2.55, "Pa 6d": 0.073, "Pa 5f": 0.12, "N 2p": 0.012}}, "ground_state": {"method": "r²SCAN", "program": "our DFT code", "energy_above_hull_meV_per_atom": 2, "magnetic_order": "ferromagnetic", "kind_of_order_is_decided_in_this_method": false}, "notes_on_the_results": {"notes": ["Within 1.5 eV of the Fermi level the density of states, per eV and atom and averaged over about 0.1 eV, is highest (4.66) at +0.85 eV. It stays above half of that from +0.63 to +1.08 eV. Unaveraged, it is under 0.002, as in a gap or a very light band, from about −1.38 to −0.18 eV.", "The remaining notes are on the crystal's structure and ground state.", "The magnetic order is undecided, since the lowest states are too close to rank with confidence.", "The ground state's Fermi level lies about 0.1 eV above a gap of about 1.3 eV, with 1 electron between them for every 16 atoms. DFT can miss strong correlation in the 5f bands of protactinium, so the real states at the Fermi level may be quite different."]}, "run_times": {"this_property": ["Our DFT code, r²SCAN single point with density of states, 2 runs (16 atoms, 6×6×6 k-mesh, 11×11×11 k-mesh for the density of states, spin-polarised): 92 s to 1.8 min each on 16 vCPUs (Intel Xeon).", "Of these, the runs added for the analysis of the shells (methods run: r²SCAN) used 25 vCPU-minutes.", "Of these, the runs added for the analysis of the Fermi level (methods run: r²SCAN) used 29 vCPU-minutes.", "A calculation may also rest on runs that weren't added for it."]}}